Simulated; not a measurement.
{"formula": "Pd(AsF6)2", "space_group": "P-1", "property": "electric field gradients and quadrupole couplings", "method": {"name": "r²SCAN+rVV10", "program": "dft", "known_error": "In our tests on 74 crystals, 83 quadrupole couplings of various elements lay typically 10% from the measured ones, and within 25% four times in five, though small ones can be far off."}, "notes": ["The gradients are for atoms at rest. Vzz is the tensor's principal value of largest size. A coupling is the size of eQVzz/h, for the isotope's tabulated quadrupole moment Q (Stone, IAEA, INDC(NDS)-0833, 2021). A site's number counts its element's sites in the structure's order.", "The remaining notes are on the crystal's structure and ground state.", "A crystal with this formula and space group has been made, but this one began from another, predicted structure, and needn't have the same arrangement of atoms."], "caution": "Some of these results are doubtful; see the notes after them.", "values": {"sites": {"Pd": {"Vzz_1e21_V_per_m2": null}, "As": {"Vzz_1e21_V_per_m2": -6.28, "asymmetry": 0.85, "Vzz_axis": "towards a neighbouring F", "isotope": "75As", "quadrupole_coupling_size_MHz": 47.2, "highest_NQR_line_MHz": 26.3}, "F1": {"Vzz_1e21_V_per_m2": 19.0, "asymmetry": 0.5}, "F2": {"Vzz_1e21_V_per_m2": 21.8, "asymmetry": 0.06}, "F3": {"Vzz_1e21_V_per_m2": 21.2, "asymmetry": 0.08}, "F4": {"Vzz_1e21_V_per_m2": 18.4, "asymmetry": 0.55}, "F5": {"Vzz_1e21_V_per_m2": 21.8, "asymmetry": 0.02}, "F6": {"Vzz_1e21_V_per_m2": 22.2, "asymmetry": 0.03}}}, "structure": {"cell": {"a": 5.056, "b": 5.065, "c": 8.264, "alpha": 86.21, "beta": 76.09, "gamma": 68.38}, "sites": [["Pd", "1a", 0, 0, 0], ["As", "2i", 0.4746, 0.7658, 0.2693], ["F", "2i", 0.2821, 0.2011, 0.9362], ["F", "2i", 0.238, 0.7152, 0.4391], ["F", "2i", 0.2898, 0.1808, 0.6335], ["F", "2i", 0.26, 0.7094, 0.1282], ["F", "2i", 0.2783, 0.1189, 0.2596], ["F", "2i", 0.3293, 0.59, 0.7641]], "relaxed_in": "r²SCAN+rVV10", "starting_structure": "a guess, made by putting other elements into another crystal's structure, and relaxing or resizing it with learned potentials"}, "ground_state": {"method": "r²SCAN+rVV10", "program": "dft", "energy_above_hull_meV_per_atom": 46, "magnetic_order": "none"}, "notes_on_the_results": {"notes": ["In 10²¹ V/m², Vzz comes out as −45.5 (asymmetry 0.04) at Pd. That isn't given as a value, since it's what is left of large parts that cancel, on which our codes have disagreed.", "By Löwdin's projections, As's p orbital along the axis of Vzz holds 0.56 electrons, and the two across it 0.56 each on average. These counts move charge from anions to cations, so they compare only between sites with like neighbours, and to about 0.03 electron. In our tests an imbalance of under 0.2 electron followed the gradient poorly.", "Where the asymmetry is near 1, Vzz's sign and axis say little.", "The remaining notes are on the crystal's structure and ground state.", "The crystal lies 46 meV per atom above another structure of this formula, one from our own calculations in space group P-1 too, with much the same sites but 4% smaller in volume.", "In our tests on compounds of Rh, Ir, Pd, Pt or Au with oxygen or a halogen, so narrow a gap in r²SCAN+rVV10 was typically 45 to 65% narrower than HSE06's, which may itself be too wide."]}, "run_times": {"this_property": ["r²SCAN+rVV10 single point with electric field gradients (15 atoms, 224 k-points): 10 s on 16 vCPUs (AMD EPYC).", "r²SCAN+rVV10 single point (15 atoms, 224 k-points): 19 s on 16 vCPUs (AMD EPYC).", "Together these used 7.7 vCPU-minutes."]}}